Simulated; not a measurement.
{"formula": "Na3MnRh3S8", "space_group": "R-3m", "property": "refractive index and optical absorption", "method": {"name": "r²SCAN by independent particles, moved to HSE06's gap, without excitons, local fields, phonons or spin–orbit coupling", "program": "dft", "known_error": "We have no test on magnets, and in our tests on 54 other crystals with direct gaps over 1.2 eV, it missed the refractive index measured below the gap by 3% on average."}, "notes": ["In a magnet one shift for all transitions is crude, and those within an ion's own shell, which colour many such crystals, are missing.", "The onsets share the error of HSE06's gap. In our tests on 44 magnetic insulators of 3d metals, HSE06 missed the measured gap, mostly an edge of absorption, by 0.7 eV on average, and was usually too wide.", "The remaining notes are on the crystal's structure and ground state.", "r²SCAN can choose the wrong magnetic order, or give one to a crystal that really has none."], "caution": "Some of these results are doubtful; see the notes after them.", "structure": {"cell": {"a": 7.082, "c": 19.375}, "sites": [["Na", "9d", 0.5, 0, 0.5], ["Mn", "3a", 0, 0, 0], ["Rh", "9e", 0.5, 0, 0], ["S", "6c", 0, 0, 0.2702], ["S", "18h", 0.1656, 0.8344, 0.0638]], "relaxed_in": "r²SCAN", "starting_structure": "a calculated one from the Alexandria database"}, "values": {"refractive_index_at_long_wavelengths": 3.09, "electronic_permittivity": 9.54, "refractive_index_at_589_nm": 3.73, "refractive_index_at_589_nm_by_polarisation": {"across c": 4.11, "along c": 2.83}, "birefringence_at_long_wavelengths": 0.656, "birefringence_at_589_nm": 1.367, "abbe_number": null, "onset_of_direct_absorption_at_1_per_μm_eV": 1.43, "onset_above_band_gap_eV": 0.1, "onset_of_direct_absorption_at_10_per_μm_eV": 1.86, "direct_absorption_at_589_nm_per_μm": 16, "efficiency_of_an_ideal_solar_cell_0.5_μm_thick_by_direct_absorption_percent": 30.2}, "ground_state": {"method": "r²SCAN", "program": "dft", "energy_above_hull_meV_per_atom": 13, "magnetic_order": "antiferromagnetic"}, "notes_on_the_results": {"notes": ["Every transition is moved up by 0.59 eV, which makes the least direct gap 1.34 eV, as in HSE06. That is also its band gap.", "The transition across r²SCAN's least direct gap is weak: its Kane energy 2|p|²/m is 0.17 eV, as a mean over polarisations (0.05 across c and 0.40 along c). That is summed over the 2 transitions within about 0.03 eV of the lowest. The first transition at that point whose mean Kane energy is 1 eV or more lies 0.77 eV higher.", "Some polarisation reaches 1 per μm at 1.35 eV, and at 1.67 eV all of them do, a spread of 0.32 eV. By axis, it is first reached at 1.52 eV across c and 1.36 eV along c.", "Up to 8 eV, the mean ε₂, smoothed by 0.1 eV, has peaks of 12 at 3.5 eV and 5.1 at 6.7 eV.", "Light of 589 nm lies above the direct gap, so the index there is the real part of a complex one, which we haven't tested and which can change fast with the wavelength. The mean index doesn't rise from 656 nm to 486, where it is 3.84 and 3.48, so it has no Abbe number.", "Sunlight (AM1.5G) offers 35.1 mA/cm² above the band gap of 1.34 eV, of which a film 500 nm thick on a mirror, with no reflection at its front, absorbs 31.6. With only the radiative loss of a perfect absorber with that gap, a film's efficiency would be 30.2%.", "The order of its spins splits polarisations that the given structure makes alike, so the spread of the onsets is unsure, and the birefringence may owe something to that order.", "The remaining notes are on the crystal's structure and ground state.", "A non-collinear magnetic order, of which none was calculated, is likely to be lower.", "Without a U, the gap in r²SCAN of a compound with moments on an open d shell can be several times too narrow."]}, "run_times": {"this_property": ["HSE06 single point with band energies (30 atoms, 18 k-points, bands at 6 k-points, spin-polarised): 2.3 min on 32 vCPUs (Intel Xeon).", "r²SCAN single point with independent-particle optics (30 atoms, 100 k-points, 291 bands, k·p interpolation between the k-points, spin-polarised): 2.5 min on 16 vCPUs (AMD EPYC).", "r²SCAN single point with independent-particle optics (30 atoms, 100 k-points, 1 k-point for the optics, 81 empty bands, spin-polarised): 2.0 min on 16 vCPUs (Intel Xeon).", "Together these used 2.4 vCPU-hours."]}}